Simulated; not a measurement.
{"formula": "Cr4GaGeN2", "space_group": "P-6m2", "property": "electric field gradients and quadrupole couplings", "method": {"name": "r²SCAN", "program": "dft", "known_error": "In our tests on 74 crystals, none a known magnet or with a U, 83 quadrupole couplings lay typically 10% from the measured ones, but small ones can be far off, and in four salts with nearly degenerate d orbitals Fe's Mössbauer splittings were mostly 1.6 to 3 times too large."}, "notes": ["The gradients are for atoms at rest. Vzz is the tensor's principal value of largest size. A coupling is the size of eQVzz/h, for the isotope's tabulated quadrupole moment Q (Stone, IAEA, INDC(NDS)-0833, 2021). A site's number counts its element's sites in the structure's order.", "The gradients are those of the magnetic state, whose order, uneven filling of the orbitals or slight distortion can give a site a gradient or an asymmetry that the structure's symmetry forbids. Where it makes a site's atoms differ, the largest is given. An NQR line leaves out the hyperfine field of that order, which would split it.", "The remaining notes are on the crystal's structure and ground state.", "r²SCAN can give a metal moments that are too large, or that the real one lacks, and can choose the wrong order."], "caution": "Some of these results are doubtful; see the notes after them.", "values": {"sites": {"Cr1": {"Vzz_1e21_V_per_m2": 1.01, "asymmetry": 0.06, "isotope": "53Cr", "quadrupole_coupling_size_MHz": 3.65, "highest_NQR_line_MHz": 1.82}, "Cr2": {"Vzz_1e21_V_per_m2": 0.35, "asymmetry": 0.13, "isotope": "53Cr", "quadrupole_coupling_size_MHz": 1.27, "highest_NQR_line_MHz": 0.636}, "Ga": {"Vzz_1e21_V_per_m2": -12.7, "asymmetry": 0.17, "Vzz_axis": "along c", "isotope": "69Ga", "quadrupole_coupling_size_MHz": 52.4, "highest_NQR_line_MHz": 26.3}, "Ge": {"Vzz_1e21_V_per_m2": -15.7, "asymmetry": 0.23, "isotope": "73Ge", "quadrupole_coupling_size_MHz": 74.2, "highest_NQR_line_MHz": 12.3}, "N": {"Vzz_1e21_V_per_m2": 0.53, "asymmetry": 0.01, "isotope": "14N", "quadrupole_coupling_size_MHz": 0.262, "highest_NQR_line_MHz": 0.197}}}, "structure": {"cell": {"a": 2.921, "c": 12.69}, "sites": [["Cr", "2g", 0, 0, 0.3451], ["Cr", "2h", "1/3", "2/3", 0.1633], ["Ga", "1a", 0, 0, 0], ["Ge", "1d", "1/3", "2/3", 0.5], ["N", "2i", "2/3", "1/3", 0.2503]], "relaxed_in": "r²SCAN", "starting_structure": "a calculated one, made by putting other elements into a structure from the Materials Project or the Crystallography Open Database and relaxing it with the learned potential PET-OMat"}, "ground_state": {"method": "r²SCAN", "program": "dft", "energy_above_hull_meV_per_atom": 65, "magnetic_order": "antiferromagnetic"}, "notes_on_the_results": {"notes": ["By Löwdin's projections, Ga's p orbital along the axis of Vzz holds 1.02 electrons, and the two across it 0.67 each on average. These counts move charge from anions to cations, so they compare only between sites with like neighbours, and to about 0.03 electron. In our tests such counts followed large changes of a gradient, but not always those of about 10%.", "At Cr1, Cr2, Ge and N, a coarser mesh of k-points may change the gradient by up to a quarter, or by 0.04 × 10²¹ V/m² where it is small.", "The remaining notes are on the crystal's structure and ground state.", "In its magnetic order, a distortion strains the crystal by up to 2.7% and shifts atoms by up to 0.09 Å, which is averaged out in the structure that is given."]}, "run_times": {"this_property": ["r²SCAN single point with electric field gradients, 2 runs (16 atoms, spin-polarised): 36 s (468 k-points) and 59 s (1,040 k-points) on 16 vCPUs (AMD EPYC).", "r²SCAN single point (16 atoms, 468 k-points, spin-polarised): 63 s on 16 vCPUs (Intel Xeon).", "Together these used 42 vCPU-minutes."]}}